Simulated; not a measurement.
{"formula": "K2AgSnCl8", "space_group": "P-1", "property": "Mössbauer parameters", "of": {"nucleus": "119Sn"}, "method": {"name": "r²SCAN+rVV10", "program": "dft", "known_error": "In our tests its isomer shifts missed 27 measured ones by 0.12 mm/s on average, and its splittings were typically a quarter off, and too large for tin(II)."}, "notes": ["The parameters are for atoms at rest. Velocities are for the γ ray of 23.87 keV. The splitting has the sign of eQVzz, for the excited level's tabulated quadrupole moment Q of −132 mb (Stone, IAEA, INDC(NDS)-0833, 2021).", "The hyperfine field rests on the calculated magnetic order, leaves out its orbital and dipolar parts, and isn't given as a value. At Sb in Pd₂MnSb it was 15% too large (Phys. Rev. C 13, OSTI 7362589).", "The isomer shift is against CaSnO₃ or SnO₂, from the density at the nucleus by a straight line that is fitted to the measured shifts of 27 sites. How well it ranks similar crystals hasn't been tested.", "Spin–orbit coupling is left out, which can move the gradients at and beside Sn. In our tests it moved some heavy elements' by next to nothing, and Bi's in Bi₂Se₃ by over half.", "The gradients are those of the magnetic state, whose order, uneven filling of the orbitals or slight distortion can give a site a gradient or an asymmetry that the structure's symmetry forbids.", "The remaining notes are on the crystal's structure and ground state.", "Without a U, the gap in r²SCAN+rVV10 of a compound with moments on an open d shell can be several times too narrow.", "r²SCAN+rVV10 can choose the wrong magnetic order, or give one to a crystal that really has none."], "caution": "The crystal's structure or ground state is in some doubt; see the notes after the results.", "values": {"sites": {"Sn": {"isomer_shift_mm_per_s": 0.69, "quadrupole_splitting_mm_per_s": -0.56, "Vzz_1e21_V_per_m2": 6.66, "asymmetry": 0.3, "Vzz_axis": "towards a neighbouring Cl", "contact_hyperfine_field_T": null}}}, "structure": {"cell": {"a": 6.52, "b": 7.212, "c": 7.966, "alpha": 77.68, "beta": 76.35, "gamma": 71.51}, "sites": [["K", "2i", 0.4041, 0.3642, 0.2873], ["Ag", "1a", 0, 0, 0], ["Sn", "1b", 0, 0, 0.5], ["Cl", "2i", 0.2514, 0.0163, 0.2091], ["Cl", "2i", 0.1733, 0.6479, 0.5642], ["Cl", "2i", 0.2527, 0.0769, 0.6387], ["Cl", "2i", 0.1851, 0.6579, 1.0073]], "relaxed_in": "r²SCAN+rVV10", "starting_structure": "a calculated one from the Alexandria database"}, "ground_state": {"method": "r²SCAN+rVV10", "program": "dft", "energy_above_hull_meV_per_atom": 68, "magnetic_order": "antiferromagnetic"}, "notes_on_the_results": {"notes": ["At Sn the calculation gives a contact hyperfine field of zero.", "By Löwdin's projections, Sn's valence shell holds 1.05 s and 1.77 p electrons, of which the p orbital along the axis of Vzz holds 0.58 electrons, and the two across it 0.59 each on average. These counts move charge from anions to cations, so they compare only between sites with like neighbours, and to about 0.03 electron. In our tests an imbalance of under 0.2 electron followed the gradient poorly. In a few test crystals an s electron was worth about +3.6 mm/s of shift, and a p electron −0.4.", "The remaining notes are on the crystal's structure and ground state.", "The crystal's relaxation moved far from the starting structure."]}, "run_times": {"this_property": ["r²SCAN+rVV10 single point with electric field gradients (24 atoms, 60 k-points, spin-polarised): 42 s on 16 vCPUs (AMD EPYC).", "r²SCAN+rVV10 single point (24 atoms, 60 k-points, spin-polarised): 58 s on 16 vCPUs (AMD EPYC).", "Together these used 27 vCPU-minutes."]}}